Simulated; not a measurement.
{"series": "Core levels of the products of the adsorption of Hacac on α-Al₂O₃(1-102)", "what_changes": "how the surface is ended", "about": "These values are gathered from the members' own records, and the series may have further members that aren't given here. A pair of members is compared in the methods that have both. The methods disagree on it if two put it in opposite orders, each by more than any stated margin, and it's otherwise too close to tell if one is within that margin. Signs are counted likewise. A percentage is null where the mean size is within the margin. Agreement between methods doesn't show that they're right.", "quantities": [{"quantity": "O 1s binding energy from the clean face's vacuum level, in eV", "methods_and_checks": ["Plane-wave PAW DFT in VASP 6.6.1, as the difference of total energies with and without a core hole, corrected on a surface for the hole's periodic images. Each functional takes the same structure, which r²SCAN+rVV10 in our DFT code relaxed, mostly from a learned potential's proposal. Each element's binding energies are tied to one measured line, so the functionals' agreement on their size shows little, and it's their changes between members that test them. The runs have a frozen core, and on our test molecules r²SCAN's 2p shifts of Al, Si, P and S were on average 6 to 7% larger than all-electron PySCF's, by up to 0.6 eV, and some metals' were off by as large a share or more. A small shift whose initial- and final-state parts nearly cancel can be off by a larger one. A member with unlike atoms of an element gives the sort that its note names. Unless the quantity names an element, that atom can be of another element from one member to the next, as the one that binds comes first. Outside metals each face has its own zero, its vacuum level, so a change of binding energy between faces includes that of their potentials, and spectra wouldn't show it as it stands. Members can differ in their site and coverage, and their own records have the known errors."], "members": [{"member": "bare α-Al₂O₃(1-102)", "note": "1s of O in C5H7O2, bonded to C, and to Al of the surface", "r²SCAN": 536.99, "HSE06": 536.91, "PBEsol": 537.05}, {"member": "hydroxylated α-Al₂O₃(1-102), with 4.1 terminal OH and 4.1 bridging OH per nm²", "note": "1s of O in C5H7O2, bonded to C, and to Al of the surface; the mean of 1 at 536.94 and 1 at 537.31 in r²SCAN", "r²SCAN": 537.12, "HSE06": 537.06, "PBEsol": 537.12}], "agreement": {"margin": 0.1, "all methods": {"on_each_member's_sign": {"agree": 2, "disagree": 0}, "on_each_pair's_order": {"agree": 0, "disagree": 0, "too_close_to_tell": 1}}, "HSE06 against r²SCAN": {"on_each_member's_sign": {"agree": 2, "disagree": 0}, "on_each_pair's_order": {"agree": 1, "disagree": 0}, "mean_difference": -0.07, "mean_absolute_difference_as_percent_of_the_mean_size": 0.0, "mean_absolute_difference_in_changes_between_members_as_percent_of_their_mean_size": 15.4}, "PBEsol against r²SCAN": {"on_each_member's_sign": {"agree": 2, "disagree": 0}, "on_each_pair's_order": {"agree": 0, "disagree": 0, "too_close_to_tell": 1}, "mean_difference": 0.03, "mean_absolute_difference_as_percent_of_the_mean_size": 0.0, "mean_absolute_difference_in_changes_between_members_as_percent_of_their_mean_size": 46.2}}}, {"quantity": "shift from free Hacac's O bonded to C, in eV", "methods_and_checks": ["Plane-wave PAW DFT in VASP 6.6.1, as the difference of total energies with and without a core hole, corrected on a surface for the hole's periodic images. Each functional takes the same structure, which r²SCAN+rVV10 in our DFT code relaxed, mostly from a learned potential's proposal. Each element's binding energies are tied to one measured line, so the functionals' agreement on their size shows little, and it's their changes between members that test them. The runs have a frozen core, and on our test molecules r²SCAN's 2p shifts of Al, Si, P and S were on average 6 to 7% larger than all-electron PySCF's, by up to 0.6 eV, and some metals' were off by as large a share or more. A small shift whose initial- and final-state parts nearly cancel can be off by a larger one. A member with unlike atoms of an element gives the sort that its note names. Unless the quantity names an element, that atom can be of another element from one member to the next, as the one that binds comes first. Outside metals each face has its own zero, its vacuum level, so a change of binding energy between faces includes that of their potentials, and spectra wouldn't show it as it stands. Members can differ in their site and coverage, and their own records have the known errors."], "members": [{"member": "bare α-Al₂O₃(1-102)", "note": "1s of O in C5H7O2, bonded to C, and to Al of the surface; counted from free Hacac's O bonded to C", "r²SCAN": -0.22, "HSE06": -0.28, "PBEsol": -0.28}, {"member": "hydroxylated α-Al₂O₃(1-102), with 4.1 terminal OH and 4.1 bridging OH per nm²", "note": "1s of O in C5H7O2, bonded to C, and to Al of the surface; the mean of 1 at -0.27 and 1 at 0.09 in r²SCAN; counted from free Hacac's O bonded to C", "r²SCAN": -0.09, "HSE06": -0.12, "PBEsol": -0.21}], "agreement": {"margin": 0.1, "all methods": {"on_each_member's_sign": {"agree": 1, "disagree": 0, "too_close_to_tell": 1}, "on_each_pair's_order": {"agree": 0, "disagree": 0, "too_close_to_tell": 1}}, "HSE06 against r²SCAN": {"on_each_member's_sign": {"agree": 1, "disagree": 0, "too_close_to_tell": 1}, "on_each_pair's_order": {"agree": 1, "disagree": 0}, "mean_difference": -0.045, "mean_absolute_difference_as_percent_of_the_mean_size": 29.0, "mean_absolute_difference_in_changes_between_members_as_percent_of_their_mean_size": 23.1}, "PBEsol against r²SCAN": {"on_each_member's_sign": {"agree": 1, "disagree": 0, "too_close_to_tell": 1}, "on_each_pair's_order": {"agree": 0, "disagree": 0, "too_close_to_tell": 1}, "mean_difference": -0.09, "mean_absolute_difference_as_percent_of_the_mean_size": 58.1, "mean_absolute_difference_in_changes_between_members_as_percent_of_their_mean_size": 46.2}}}, {"quantity": "C 1s binding energy from the clean face's vacuum level, in eV", "methods_and_checks": ["Plane-wave PAW DFT in VASP 6.6.1, as the difference of total energies with and without a core hole, corrected on a surface for the hole's periodic images. Each functional takes the same structure, which r²SCAN+rVV10 in our DFT code relaxed, mostly from a learned potential's proposal. Each element's binding energies are tied to one measured line, so the functionals' agreement on their size shows little, and it's their changes between members that test them. The runs have a frozen core, and on our test molecules r²SCAN's 2p shifts of Al, Si, P and S were on average 6 to 7% larger than all-electron PySCF's, by up to 0.6 eV, and some metals' were off by as large a share or more. A small shift whose initial- and final-state parts nearly cancel can be off by a larger one. A member with unlike atoms of an element gives the sort that its note names. Unless the quantity names an element, that atom can be of another element from one member to the next, as the one that binds comes first. Outside metals each face has its own zero, its vacuum level, so a change of binding energy between faces includes that of their potentials, and spectra wouldn't show it as it stands. Members can differ in their site and coverage, and their own records have the known errors."], "members": [{"member": "bare α-Al₂O₃(1-102)", "note": "1s of C in C5H7O2, bonded to O and 2 C; its own record has a doubt. Its energy was slow to settle, probably as electrons drifted into a level that the hole pulls down, so every functional's value may include some or all of that transfer.", "HSE06": 292.47, "PBEsol": 292.24}, {"member": "hydroxylated α-Al₂O₃(1-102), with 4.1 terminal OH and 4.1 bridging OH per nm²", "note": "1s of C in C5H7O2, bonded to O and 2 C", "r²SCAN": 292.32, "HSE06": 292.57, "PBEsol": 292.17}]}, {"quantity": "shift from free Hacac's C bonded to O and 2 C, in eV", "methods_and_checks": ["Plane-wave PAW DFT in VASP 6.6.1, as the difference of total energies with and without a core hole, corrected on a surface for the hole's periodic images. Each functional takes the same structure, which r²SCAN+rVV10 in our DFT code relaxed, mostly from a learned potential's proposal. Each element's binding energies are tied to one measured line, so the functionals' agreement on their size shows little, and it's their changes between members that test them. The runs have a frozen core, and on our test molecules r²SCAN's 2p shifts of Al, Si, P and S were on average 6 to 7% larger than all-electron PySCF's, by up to 0.6 eV, and some metals' were off by as large a share or more. A small shift whose initial- and final-state parts nearly cancel can be off by a larger one. A member with unlike atoms of an element gives the sort that its note names. Unless the quantity names an element, that atom can be of another element from one member to the next, as the one that binds comes first. Outside metals each face has its own zero, its vacuum level, so a change of binding energy between faces includes that of their potentials, and spectra wouldn't show it as it stands. Members can differ in their site and coverage, and their own records have the known errors."], "members": [{"member": "bare α-Al₂O₃(1-102)", "note": "1s of C in C5H7O2, bonded to O and 2 C; counted from free Hacac's C bonded to O and 2 C (the mean of 2 such atoms, at 292.87 eV in r²SCAN); its own record has a doubt. Its energy was slow to settle, probably as electrons drifted into a level that the hole pulls down, so every functional's value may include some or all of that transfer.", "HSE06": -0.58, "PBEsol": -0.61}, {"member": "hydroxylated α-Al₂O₃(1-102), with 4.1 terminal OH and 4.1 bridging OH per nm²", "note": "1s of C in C5H7O2, bonded to O and 2 C; counted from free Hacac's C bonded to O and 2 C (the mean of 2 such atoms, at 292.87 eV in r²SCAN)", "r²SCAN": -0.55, "HSE06": -0.47, "PBEsol": -0.68}]}, {"quantity": "shift from free Hacac's C bonded to 3 H and C, in eV", "methods_and_checks": ["Plane-wave PAW DFT in VASP 6.6.1, as the difference of total energies with and without a core hole, corrected on a surface for the hole's periodic images. Each functional takes the same structure, which r²SCAN+rVV10 in our DFT code relaxed, mostly from a learned potential's proposal. Each element's binding energies are tied to one measured line, so the functionals' agreement on their size shows little, and it's their changes between members that test them. The runs have a frozen core, and on our test molecules r²SCAN's 2p shifts of Al, Si, P and S were on average 6 to 7% larger than all-electron PySCF's, by up to 0.6 eV, and some metals' were off by as large a share or more. A small shift whose initial- and final-state parts nearly cancel can be off by a larger one. A member with unlike atoms of an element gives the sort that its note names. Unless the quantity names an element, that atom can be of another element from one member to the next, as the one that binds comes first. Outside metals each face has its own zero, its vacuum level, so a change of binding energy between faces includes that of their potentials, and spectra wouldn't show it as it stands. Members can differ in their site and coverage, and their own records have the known errors."], "members": [{"member": "bare α-Al₂O₃(1-102)", "note": "1s of C in C5H7O2, bonded to 3 H and C; counted from free Hacac's C bonded to 3 H and C (the mean of 2 such atoms, at 291.05 eV in r²SCAN, which lie from 290.88 to 291.21)", "r²SCAN": -0.62, "HSE06": -0.64, "PBEsol": -0.66}, {"member": "hydroxylated α-Al₂O₃(1-102), with 4.1 terminal OH and 4.1 bridging OH per nm²", "note": "1s of C in C5H7O2, bonded to 3 H and C; counted from free Hacac's C bonded to 3 H and C (the mean of 2 such atoms, at 291.05 eV in r²SCAN, which lie from 290.88 to 291.21)", "HSE06": -0.83, "PBEsol": -0.93}]}, {"quantity": "shift from free Hacac's C bonded to H and 2 C, in eV", "methods_and_checks": ["Plane-wave PAW DFT in VASP 6.6.1, as the difference of total energies with and without a core hole, corrected on a surface for the hole's periodic images. Each functional takes the same structure, which r²SCAN+rVV10 in our DFT code relaxed, mostly from a learned potential's proposal. Each element's binding energies are tied to one measured line, so the functionals' agreement on their size shows little, and it's their changes between members that test them. The runs have a frozen core, and on our test molecules r²SCAN's 2p shifts of Al, Si, P and S were on average 6 to 7% larger than all-electron PySCF's, by up to 0.6 eV, and some metals' were off by as large a share or more. A small shift whose initial- and final-state parts nearly cancel can be off by a larger one. A member with unlike atoms of an element gives the sort that its note names. Unless the quantity names an element, that atom can be of another element from one member to the next, as the one that binds comes first. Outside metals each face has its own zero, its vacuum level, so a change of binding energy between faces includes that of their potentials, and spectra wouldn't show it as it stands. Members can differ in their site and coverage, and their own records have the known errors."], "members": [{"member": "bare α-Al₂O₃(1-102)", "note": "1s of C in C5H7O2, bonded to H and 2 C; counted from free Hacac's C bonded to H and 2 C", "r²SCAN": -0.56, "PBEsol": -0.58}, {"member": "hydroxylated α-Al₂O₃(1-102), with 4.1 terminal OH and 4.1 bridging OH per nm²", "note": "1s of C in C5H7O2, bonded to H and 2 C; counted from free Hacac's C bonded to H and 2 C", "HSE06": -0.56, "PBEsol": -0.66}]}, {"quantity": "shift from the substrate's own line, of a surface atom that the species has changed, in eV", "methods_and_checks": ["Plane-wave PAW DFT in VASP 6.6.1, as the difference of total energies with and without a core hole, corrected on a surface for the hole's periodic images. Each functional takes the same structure, which r²SCAN+rVV10 in our DFT code relaxed, mostly from a learned potential's proposal. Each element's binding energies are tied to one measured line, so the functionals' agreement on their size shows little, and it's their changes between members that test them. The runs have a frozen core, and on our test molecules r²SCAN's 2p shifts of Al, Si, P and S were on average 6 to 7% larger than all-electron PySCF's, by up to 0.6 eV, and some metals' were off by as large a share or more. A small shift whose initial- and final-state parts nearly cancel can be off by a larger one. A member with unlike atoms of an element gives the sort that its note names. Unless the quantity names an element, that atom can be of another element from one member to the next, as the one that binds comes first. Outside metals each face has its own zero, its vacuum level, so a change of binding energy between faces includes that of their potentials, and spectra wouldn't show it as it stands. Members can differ in their site and coverage, and their own records have the known errors."], "members": [{"member": "bare α-Al₂O₃(1-102)", "note": "2p3/2 of surface Al bonded to 5 O, and to O of the species; the mean of 1 at -0.09 and 1 at 0.31 in r²SCAN", "r²SCAN": 0.11, "HSE06": 0.15, "PBEsol": 0.12}, {"member": "hydroxylated α-Al₂O₃(1-102), with 4.1 terminal OH and 4.1 bridging OH per nm²", "note": "2p3/2 of surface Al bonded to 5 O, and to O of the species", "r²SCAN": 0.53, "HSE06": 0.55, "PBEsol": 0.5}], "agreement": {"margin": 0.1, "all methods": {"on_each_member's_sign": {"agree": 2, "disagree": 0}, "on_each_pair's_order": {"agree": 1, "disagree": 0}}, "HSE06 against r²SCAN": {"on_each_member's_sign": {"agree": 2, "disagree": 0}, "on_each_pair's_order": {"agree": 1, "disagree": 0}, "mean_difference": 0.03, "mean_absolute_difference_as_percent_of_the_mean_size": 9.4, "mean_absolute_difference_in_changes_between_members_as_percent_of_their_mean_size": 4.8}, "PBEsol against r²SCAN": {"on_each_member's_sign": {"agree": 2, "disagree": 0}, "on_each_pair's_order": {"agree": 1, "disagree": 0}, "mean_difference": -0.01, "mean_absolute_difference_as_percent_of_the_mean_size": 6.3, "mean_absolute_difference_in_changes_between_members_as_percent_of_their_mean_size": 9.5}}}]}